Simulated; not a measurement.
{"formula": "Y2Mn4Cu3C3", "space_group": "C2/c", "property": "magnetic ground state among collinear orders", "method": {"name": "r²SCAN", "program": "dft", "known_error": "On metals of V to Ni other than oxides and halides in our tests, it told rightly whether a magnet has a net moment or is an antiferromagnet in 82 of 96, made strong magnets' net moments 14% too large on average, and gave moments to 13 of 22 that have no magnetic order. Its competing phases and elements may have used any of our builds. Put on one zero, their energies agreed within 0.13 meV per atom in nine of ten, but about one magnetic run in fifty ended in another state."}, "notes": ["The moments are spins alone, and a site's is that within a sphere whose radius is about 0.4 of its atom's shortest bond.", "A label such as Mn1 counts that element's sites, in the structure's order.", "Plain r²SCAN's moments in the antiferromagnetic metals that we tested were about right where the measured ones are large, but 1 to 2 μB too high where those are about 2 μB or less. Plain r²SCAN also gives moments, small or large, to many metals that have no magnetic order."], "caution": "Some of these results are doubtful; see the notes after them.", "structure": {"cell": {"a": 9.166, "b": 5.261, "c": 13.253, "beta": 103.75}, "sites": [["Y", "8f", 0.0386, 0.0815, 0.8775], ["Mn", "8f", 0.1097, 0.4049, 0.0751], ["Mn", "8f", 0.2313, 0.4222, 0.4248], ["Cu", "4e", 0, 0.4236, 0.25], ["Cu", "8f", 0.2526, 0.3388, 0.7482], ["C", "4c", 0.25, 0.25, 0], ["C", "8f", 0.0906, 0.2736, 0.4992]], "relaxed_in": "r²SCAN", "starting_structure": "a calculated one from the Open Quantum Materials Database"}, "values": {"magnetic_order": "antiferromagnetic", "kind_of_order_is_decided_in_this_method": true, "net_moment_μB_per_formula_unit": 0.0, "site_moments_μB": {"Mn1": [2.33, -2.33], "Mn2": [2.36, -2.36]}, "list_of_orders": [{"order": "the ground state's order (spins opposed in all of the Mn1–Mn2 pairs at 2.70 Å, all of the Mn1–Mn1 pairs at 2.73 Å, all of the Mn2–Mn2 pairs at 2.73 Å and all at 5.38 Å)", "energy_meV_per_magnetic_atom": -61}, {"order": "spins opposed in none of the Mn1–Mn2 pairs at 2.70 Å, all of the Mn1–Mn1 pairs at 2.73 Å, all of the Mn2–Mn2 pairs at 2.73 Å and all at 5.38 Å", "energy_meV_per_magnetic_atom": -61}, {"order": "spins opposed in none of the Mn1–Mn2 pairs at 2.70 Å, none of the Mn1–Mn1 pairs at 2.73 Å, all of the Mn2–Mn2 pairs at 2.73 Å and all at 5.38 Å", "energy_meV_per_magnetic_atom": -59}, {"order": "parallel spins", "energy_meV_per_magnetic_atom": 0}]}, "ground_state": {"method": "r²SCAN", "program": "dft", "energy_above_hull_meV_per_atom": 94}, "notes_on_the_results": {"notes": ["By their coarse meshes of k-points, the list's energies can be several meV off.", "Spins are opposed in all of the Mn2–Mn2 pairs at 2.65 Å and in all of the Mn1–Mn2 pairs at 2.66 Å. The spins form alternating (001) layers, 1.9 to 4.5 Å apart.", "This is the lowest state found from 60 collinear starts. The list's distances and energies, per Mn, are from rougher runs with fewer k-points, on the structure relaxed from parallel spins. With the two compared states relaxed and with the full k-points, this state lies 80 meV per Mn below parallel spins. The list leaves out further states, from −45 up."]}}